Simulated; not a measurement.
{"formula": "Li2WSiN4", "space_group": "I-4", "property": "Bader charges", "method": {"name": "r²SCAN, with Bader's analysis of the density", "program": "our DFT code", "known_error": "In our tests on over 100 crystals, our DFT code's and VASP's mean charges of an element differed by 0.01 e in the median, and by about 0.3 e at most, in perchlorates, where our DFT code's match a calculation with all the electrons."}, "notes": ["A Bader charge is not an oxidation state: in a salt it's usually smaller, and in an alloy it also counts how the atoms share the space.", "Our own script averages the atoms' charges, and gives any maximum of the density on a bond between two like atoms of a non-metal or metalloid to those atoms.", "The values leave out spin–orbit coupling.", "The remaining notes are on the crystal's structure and ground state.", "The gap in r²SCAN is typically 20 to 30% too narrow, by our tests."], "structure": {"cell": {"a": 4.662, "c": 8.383}, "sites": [["Li", "2a", 0, 0, 0], ["Li", "2c", 0, 0.5, 0.25], ["W", "2b", 0, 0, 0.5], ["Si", "2d", 0, 0.5, 0.75], ["N", "8g", 0.1887, 0.2638, 0.6286]], "relaxed_in": "r²SCAN", "starting_structure": "a calculated one from the Alexandria database"}, "values": {"mean_charges_e": {"Li": 0.89, "W": 2.53, "Si": 3.17, "N": -1.87}, "mean_basin_volumes_Å3": {"Li": 3.3, "W": 11.8, "Si": 3.3, "N": 17.3}}, "ground_state": {"method": "r²SCAN", "program": "our DFT code", "energy_above_hull_meV_per_atom": 29, "magnetic_order": "none"}, "run_times": {"this_property": ["Our DFT code, r²SCAN single point with Bader charges (8 atoms, 432 k-points): 15 s on 4 vCPUs (Intel Xeon)."]}}